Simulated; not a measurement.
{"formula": "HfAgAu4", "space_group": "C2/m", "property": "Mössbauer parameters", "of": {"nucleus": "197Au"}, "method": {"name": "r²SCAN", "program": "dft", "known_error": "Those of linear gold(I) were 11 to 38% too small, and those of square-planar gold(III) up to 1.9 mm/s off, most of all where the measured one is near zero."}, "notes": ["Spin–orbit coupling is left out, which can move the gradients at and beside Hf and Au. In our tests it moved some heavy elements' by next to nothing, and Bi's in Bi₂Se₃ by over half.", "Where the asymmetry is near 1, the signs and Vzz's axis say little.", "The line was fitted to shifts from −1.47 to +2.45 mm/s, so one outside that range may be further off."], "structure": {"cell": {"a": 4.992, "b": 8.681, "c": 5.026, "beta": 97.07}, "sites": [["Hf", "2a", 0, 0, 0], ["Ag", "2d", 0, 0.5, 0.5], ["Au", "4g", 0, 0.3333, 0], ["Au", "4h", 0, 0.1636, 0.5]], "relaxed_in": "r²SCAN", "starting_structure": "a calculated one from the Alexandria database"}, "values": {"sites": {"Au1": {"isomer_shift_mm_per_s": null, "quadrupole_splitting_mm_per_s": -0.67, "Vzz_1e21_V_per_m2": -5.54, "asymmetry": 0.95, "Vzz_axis": "along b (along its bonds to Au and Hf)"}, "Au2": {"isomer_shift_mm_per_s": null, "quadrupole_splitting_mm_per_s": 1.1, "Vzz_1e21_V_per_m2": 9.43, "asymmetry": 0.81, "Vzz_axis": "along c"}}}, "ground_state": {"method": "r²SCAN", "program": "dft", "energy_above_hull_meV_per_atom": 51, "magnetic_order": "none"}, "notes_on_the_results": {"notes": ["The parameters are for atoms at rest. Velocities are for the γ ray of 77.3 keV. The splitting has the sign of eQVzz, for the ground level's tabulated quadrupole moment Q of +547 mb (Stone, IAEA, INDC(NDS)-0833, 2021). A site's number counts its element's sites in the structure's order.", "At Au1 the isomer shift comes out as +3.36 mm/s.", "At Au2 the isomer shift comes out as +1.85 mm/s.", "By Löwdin's projections in the DFT code, Au1's d orbitals hold 9.63 electrons, and dxy + dx²−y² − (dxz + dyz)/2 − dz² is +0.05, with z along the axis of Vzz; Au2's d orbitals hold 9.69 electrons, and dxy + dx²−y² − (dxz + dyz)/2 − dz² is +0.07, with z along the axis of Vzz. These counts move charge from anions to cations, so they compare only between sites with like neighbours, and to about 0.03 electron. A positive imbalance makes Vzz more positive, but uneven p orbitals, which aren't counted, often outweigh it.", "The isomer shift is against a source in Pt, from the density at the nucleus by a straight line that is fitted to the measured shifts of 12 sites. It misses those by nearly a fifth of their range, so the shift isn't given as a value."]}, "run_times": {"this_property": ["r²SCAN single point with electric field gradients (6 atoms, 4,125 k-points): 35 s on 16 vCPUs (AMD EPYC).", "r²SCAN single point with electric field gradients on a coarser k-mesh as a check (6 atoms, 13×13×13 k-mesh): 2.9 min on 4 vCPUs (Intel Xeon).", "r²SCAN single point (6 atoms, 800 k-points): 50 s on 4 vCPUs (AMD EPYC).", "Together these used 24 vCPU-minutes."]}}